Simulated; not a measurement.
{"material": "amorphous Al₀.₉Sc₀.₁O₁.₅ on Ge", "family": "amorphous insulators on silicon, germanium and other cubic channels", "design": {"channel": "Ge", "host": "Al", "guest": "Sc", "share": 0.1, "nitrogen": 0}, "what": "one cell of amorphous Al₀.₉Sc₀.₁O₁.₅", "formula": "Al45Sc5O75", "method": "Quenched from the melt with the learned potential PET-MAD, which also gave the vibrations, and relaxed with its cell in r²SCAN (our DFT code). The gap with vibrations is from one snapshot, so its difference from the gap at rest is noisy. A gap is at Γ. It passes over one filled level for every 20 anions, and up to as many empty ones that are spread over fewer than ten atoms. The number of empty levels that are passed over is 4 in r²SCAN, 0 in HSE06, and in dielectric-dependent PBE0 0 at rest and 0 in the snapshot. So those four gaps may not all end on the same level. With no empty level passed over in each, and the same filled ones, the gaps would be 4.50, 5.68, 7.30 and 7.03 eV. Our DFT code is version 0.2.0, and VASP is version 6.6.1, in our patched build r10. PET-MAD gives forces in two ways, as the gradient of its energy and by a quicker direct prediction, which needn't agree with it. This cell was quenched with the gradient, and the glasses in the method's own check against measurements with the direct forces. The optical permittivity is from r²SCAN in VASP.", "check_against_measurements": {"summary": "This method failed its check, against internal photoemission from one group on 12 channels and photoemission from seven groups on silicon. Between channels, a change in the insulator's conduction edge over the channel's valence edge was 0.68 eV off (root mean square), where 0.5 was allowed and predicting no change gives 0.70. A change of insulator was 0.69 eV off for electrons, against 0.64, and 0.87 for holes, against 0.92. Without silica, both were about twice as far off as predicting no change. Against internal photoemission, the conduction edges of insulators other than silica lay 0.5 eV too low on silicon, on average, and 0.5 eV too high on germanium. Barriers for holes were 0.7 eV too high on average, and Al₂O₃'s and HfO₂'s on silicon 0.9 to 2.3 eV too high. Nine of the alloy channels weren't compared, SiGe among them. The channel's gap, which the barrier for electrons subtracts, is unchecked, as are the density, the permittivity and the bonds.", "properties": {}}, "caveats": ["By our own rule, a cell is partly crystallised if its cations' strongest Bragg peak is over half a perfect crystal's. Glassy ones have 0.15 to 0.4 of it, and some lie between.", "The hybrid's gaps of these glasses can miss those of real films by about 2 eV either way. Silica's is 9.9 eV against a measured 8.9 (Afanas'ev and Stesmans, 2000)."], "quench_ps": 14.1, "partly_crystallised": false, "density_g_cm3": 3.237, "optical_permittivity_zz": 2.972, "gap_ev": {"r2scan": null, "hse06": 5.678, "dielectric_dependent_pbe0": 7.296, "dielectric_dependent_pbe0_with_vibrations": 7.026}, "cations": {"Al": {"anions_around": 4.667, "median_bond_angstrom": 1.822}, "Sc": {"anions_around": 6.4, "median_bond_angstrom": 2.133}}, "largest_force_left_ev_angstrom": 0.039, "structure_from_learned_potential": {"lattice_angstrom": [[11.12, 0.0, 0.0], [0.0, 11.12, 0.0], [0.0, 0.0, 11.12]], "sites_fractional": [["Sc", 0.8251, 0.7077, 0.5292], ["O", 0.1316, 0.2946, 0.3568], ["O", 0.2035, 0.2644, 0.5606], ["O", 0.851, 0.0483, 0.7053], ["O", 0.655, 0.7215, 0.4558], ["O", 0.4247, 0.7254, 0.5932], ["O", 0.7076, 0.2736, 0.6517], ["Al", 0.5686, 0.7929, 0.5739], ["O", 0.5589, 0.4524, 0.6015], ["O", 0.7015, 0.9354, 0.1384], ["O", 0.4091, 0.1359, 0.8715], ["O", 0.8912, 0.2383, 0.4312], ["O", 0.6646, 0.7246, 0.9681], ["O", 0.3728, 0.7471, 0.9247], ["Al", 0.0443, 0.229, 0.5161], ["O", 0.1852, 0.5573, 0.3961], ["Al", 0.0755, 0.5446, 0.9051], ["Al", 0.0211, 0.3191, 0.7987], ["Sc", 0.6716, 0.2564, 0.0383], ["Al", 0.0097, 0.8969, 0.5215], ["O", 0.8225, 0.724, 0.7239], ["Al", 0.0666, 0.6649, 0.3828], ["Al", 0.3646, 0.8299, 0.4804], ["Al", 0.785, 0.046, 0.8515], ["Al", 0.1514, 0.2537, 0.2089], ["Sc", 0.5044, 0.0849, 0.4552], ["Al", 0.5012, 0.7509, 0.0205], ["O", 0.2444, 0.9116, 0.5448], ["O", 0.6894, 0.0899, 0.5006], ["Al", 0.9917, 0.3735, 0.078], ["Al", 0.4845, 0.9943, 0.8535], ["Al", 0.8646, 0.5715, 0.7506], ["O", 0.2029, 0.584, 0.9879], ["O", 0.0132, 0.2125, 0.6853], ["Al", 0.41, 0.4616, 0.6368], ["Sc", 0.5455, 0.2166, 0.7403], ["Al", 0.0234, 0.0574, 0.7302], ["O", 0.062, 0.0574, 0.5035], ["O", 0.101, 0.8103, 0.9234], ["O", 0.0704, 0.868, 0.3628], ["Al", 0.2449, 0.9229, 0.7049], ["O", 0.1377, 0.4013, 0.1376], ["Al", 0.2919, 0.1936, 0.6673], ["O", 0.434, 0.1416, 0.6137], ["Al", 0.5945, 0.4349, 0.4492], ["O", 0.3585, 0.7225, 0.3635], ["Al", 0.5431, 0.9874, 0.1227], ["O", 0.3395, 0.5149, 0.2079], ["O", 0.3645, 0.3306, 0.7329], ["O", 0.0361, 0.7286, 0.5415], ["Al", 0.3547, 0.5615, 0.3671], ["Al", 0.3052, 0.4315, 0.8505], ["O", 0.881, 0.4058, 0.1955], ["Al", 0.709, 0.7986, 0.8044], ["Al", 0.9679, 0.8793, 0.9715], ["O", 0.0667, 0.6367, 0.2202], ["O", 0.8029, 0.1432, 0.9804], ["O", 0.736, 0.2033, 0.2163], ["O", 0.3718, 0.3678, 0.9833], ["Al", 0.8773, 0.2616, 0.2706], ["O", 0.2681, 0.1826, 0.1154], ["O", 0.5095, 0.7641, 0.1867], ["Al", 0.751, 0.7933, 0.0864], ["Al", 0.1834, 0.4031, 0.4651], ["O", 0.5027, 0.9089, 0.4863], ["O", 0.0299, 0.4041, 0.5241], ["O", 0.9622, 0.5152, 0.009], ["O", 0.5631, 0.7094, 0.7772], ["Al", 0.604, 0.6812, 0.3037], ["Al", 0.8938, 0.467, 0.4754], ["O", 0.5312, 0.9105, 0.9793], ["O", 0.665, 0.88, 0.666], ["O", 0.5088, 0.5719, 0.0097], ["O", 0.0071, 0.2699, 0.9506], ["O", 0.996, 0.9841, 0.0936], ["Al", 0.2279, 0.7458, 0.9865], ["O", 0.8367, 0.5419, 0.5994], ["O", 0.3195, 0.9416, 0.3455], ["Al", 0.0156, 0.9796, 0.2488], ["O", 0.7513, 0.4082, 0.4333], ["Al", 0.7391, 0.0416, 0.2526], ["O", 0.881, 0.0292, 0.3032], ["O", 0.3722, 0.5524, 0.7659], ["Al", 0.0774, 0.7432, 0.7037], ["O", 0.7315, 0.6827, 0.2081], ["O", 0.2558, 0.7449, 0.141], ["O", 0.6255, 0.0663, 0.8123], ["Al", 0.7619, 0.9856, 0.5929], ["O", 0.6348, 0.3175, 0.874], ["Al", 0.7349, 0.247, 0.4934], ["O", 0.3853, 0.9605, 0.1425], ["O", 0.5504, 0.3562, 0.1598], ["Al", 0.5446, 0.2239, 0.2571], ["O", 0.3993, 0.1728, 0.3142], ["O", 0.0512, 0.9022, 0.6842], ["Al", 0.445, 0.4582, 0.1009], ["O", 0.8546, 0.8878, 0.5116], ["O", 0.5829, 0.2735, 0.4109], ["O", 0.1464, 0.4172, 0.8302], ["O", 0.9941, 0.2145, 0.1616], ["O", 0.9021, 0.7617, 0.0687], ["O", 0.3424, 0.4544, 0.4936], ["O", 0.9133, 0.6031, 0.3854], ["O", 0.2306, 0.7594, 0.7298], ["Al", 0.3912, 0.7268, 0.7581], ["Al", 0.7393, 0.3767, 0.7666], ["O", 0.1523, 0.0704, 0.2752], ["Al", 0.3577, 0.8208, 0.2316], ["Al", 0.1821, 0.9887, 0.416], ["O", 0.9876, 0.0344, 0.8848], ["Al", 0.9642, 0.1269, 0.0154], ["O", 0.803, 0.8946, 0.9007], ["O", 0.5821, 0.0524, 0.2796], ["O", 0.5255, 0.1498, 0.08], ["Al", 0.6025, 0.5965, 0.8845], ["O", 0.5273, 0.5455, 0.3527], ["O", 0.2003, 0.075, 0.7313], ["Sc", 0.8992, 0.6002, 0.175], ["Al", 0.3842, 0.2071, 0.0092], ["Al", 0.1917, 0.5595, 0.1539], ["O", 0.0175, 0.6193, 0.7809], ["O", 0.8947, 0.4083, 0.7823], ["Al", 0.3121, 0.0701, 0.23], ["O", 0.3979, 0.9075, 0.7552], ["O", 0.7209, 0.5264, 0.8188]]}, "structure_after_r2scan": {"lattice_angstrom": [[11.387, 0.034, 0.004], [0.034, 10.998, 0.014], [0.004, 0.014, 10.81]], "sites_fractional": [["Sc", 0.818, 0.6948, 0.5198], ["O", 0.1289, 0.2884, 0.3586], ["O", 0.2095, 0.263, 0.562], ["O", 0.8524, 0.0511, 0.699], ["O", 0.6477, 0.7172, 0.4656], ["O", 0.4192, 0.7234, 0.5992], ["O", 0.7097, 0.2686, 0.6504], ["Al", 0.5647, 0.7897, 0.5928], ["O", 0.5402, 0.43, 0.6186], ["O", 0.7029, 0.9341, 0.1625], ["O", 0.4123, 0.14, 0.8703], ["O", 0.8936, 0.2664, 0.4277], ["O", 0.6673, 0.7287, 0.9666], ["O", 0.3723, 0.7548, 0.9344], ["Al", 0.0532, 0.2329, 0.5145], ["O", 0.1864, 0.542, 0.3627], ["Al", 0.0758, 0.5821, 0.9099], ["Al", 0.0292, 0.3302, 0.7902], ["Sc", 0.6982, 0.278, 0.0558], ["Al", 0.0045, 0.8934, 0.507], ["O", 0.8148, 0.7188, 0.7155], ["Al", 0.0589, 0.6369, 0.3745], ["Al", 0.3668, 0.8325, 0.4866], ["Al", 0.7766, 0.053, 0.8453], ["Al", 0.1521, 0.2458, 0.2058], ["Sc", 0.4867, 0.0871, 0.4541], ["Al", 0.5053, 0.7552, 0.0212], ["O", 0.2436, 0.9113, 0.547], ["O", 0.7127, 0.0824, 0.4695], ["Al", 0.9936, 0.3668, 0.0621], ["Al", 0.4913, 0.0011, 0.8504], ["Al", 0.8666, 0.5676, 0.747], ["O", 0.2155, 0.5744, 0.9943], ["O", 0.017, 0.2147, 0.6811], ["Al", 0.3955, 0.4637, 0.6504], ["Sc", 0.5411, 0.236, 0.7413], ["Al", 0.0237, 0.0548, 0.7192], ["O", 0.0602, 0.0613, 0.5034], ["O", 0.0873, 0.7622, 0.9415], ["O", 0.0695, 0.8846, 0.3551], ["Al", 0.2531, 0.9273, 0.7088], ["O", 0.13, 0.3958, 0.1392], ["Al", 0.2919, 0.1974, 0.6798], ["O", 0.4314, 0.1492, 0.6198], ["Al", 0.5842, 0.4285, 0.4614], ["O", 0.3565, 0.7251, 0.3681], ["Al", 0.5498, 0.9947, 0.1273], ["O", 0.3449, 0.5155, 0.2062], ["O", 0.3488, 0.3379, 0.7481], ["O", 0.0417, 0.7192, 0.5209], ["Al", 0.3562, 0.5636, 0.3674], ["Al", 0.2905, 0.4496, 0.8727], ["O", 0.8567, 0.3714, 0.152], ["Al", 0.7148, 0.8027, 0.8049], ["Al", 0.9652, 0.8688, 0.9691], ["O", 0.0589, 0.6344, 0.2085], ["O", 0.814, 0.1479, 0.974], ["O", 0.7231, 0.1993, 0.2342], ["O", 0.3774, 0.3738, 0.9901], ["Al", 0.8784, 0.232, 0.2596], ["O", 0.2724, 0.1844, 0.1086], ["O", 0.5085, 0.7604, 0.1914], ["Al", 0.7451, 0.7935, 0.0978], ["Al", 0.1867, 0.3998, 0.4642], ["O", 0.5013, 0.9101, 0.4994], ["O", 0.0392, 0.4124, 0.5267], ["O", 0.9667, 0.5183, 0.0043], ["O", 0.5657, 0.7142, 0.769], ["Al", 0.5994, 0.6756, 0.3102], ["Al", 0.8913, 0.4418, 0.4697], ["O", 0.5417, 0.9157, 0.9794], ["O", 0.6695, 0.8872, 0.6662], ["O", 0.5142, 0.5781, 0.0063], ["O", 0.021, 0.2618, 0.9383], ["O", 0.9961, 0.9752, 0.0903], ["Al", 0.2319, 0.7398, 0.9995], ["O", 0.8415, 0.5319, 0.593], ["O", 0.3255, 0.9525, 0.3508], ["Al", 0.0183, 0.9957, 0.245], ["O", 0.7353, 0.4111, 0.4363], ["Al", 0.7304, 0.0404, 0.2934], ["O", 0.8859, 0.0614, 0.2946], ["O", 0.3658, 0.5613, 0.7775], ["Al", 0.0822, 0.7397, 0.684], ["O", 0.7258, 0.6749, 0.2147], ["O", 0.2496, 0.7578, 0.1542], ["O", 0.6243, 0.0761, 0.806], ["Al", 0.7682, 0.982, 0.5846], ["O", 0.642, 0.3186, 0.8833], ["Al", 0.7314, 0.249, 0.4861], ["O", 0.3937, 0.9627, 0.1409], ["O", 0.5606, 0.3671, 0.166], ["Al", 0.5466, 0.2252, 0.2552], ["O", 0.3977, 0.1831, 0.3113], ["O", 0.0397, 0.8946, 0.6705], ["Al", 0.4538, 0.4637, 0.1019], ["O", 0.8529, 0.8795, 0.495], ["O", 0.5753, 0.2664, 0.4208], ["O", 0.1401, 0.4369, 0.8305], ["O", 0.0032, 0.2045, 0.1538], ["O", 0.8899, 0.7577, 0.0694], ["O", 0.3293, 0.4691, 0.5041], ["O", 0.9108, 0.5787, 0.3723], ["O", 0.2257, 0.7671, 0.7395], ["Al", 0.386, 0.7291, 0.7648], ["Al", 0.7456, 0.3698, 0.7708], ["O", 0.1597, 0.0749, 0.2691], ["Al", 0.3614, 0.8257, 0.234], ["Al", 0.1825, 0.9917, 0.4159], ["O", 0.0039, 0.0165, 0.8778], ["Al", 0.9723, 0.1187, 0.0019], ["O", 0.8049, 0.9007, 0.8977], ["O", 0.5716, 0.0503, 0.2876], ["O", 0.5321, 0.1589, 0.0853], ["Al", 0.608, 0.5991, 0.8793], ["O", 0.5199, 0.5432, 0.3648], ["O", 0.1998, 0.0741, 0.7343], ["Sc", 0.8941, 0.5951, 0.1647], ["Al", 0.3941, 0.2133, 0.0111], ["Al", 0.1894, 0.5447, 0.1716], ["O", 0.0141, 0.6229, 0.7656], ["O", 0.8949, 0.4047, 0.784], ["Al", 0.3172, 0.0743, 0.226], ["O", 0.4015, 0.9089, 0.7575], ["O", 0.7236, 0.5244, 0.816]]}, "notes_on_the_results": {"why_null": "Values of r2scan that aren't known to be sound are left out."}, "run_times": ["r²SCAN and HSE06 on the channel's crystal in our DFT code (8 atoms): 44 s on 16 vCPUs (Intel Xeon).", "melt and quench of the insulator on the channel with PET-MAD, 10 runs (254 atoms): 1,307 to 1,928 s each on 16 vCPUs (AMD EPYC).", "r²SCAN relaxation of the stack in our DFT code, 10 runs (254 atoms): 185 to 404 s each on 16 vCPUs (AMD EPYC, Intel Xeon).", "melt, quench and vibrations of the glass with PET-MAD, on its energy's gradient, 6 runs (125 atoms): 2,994 to 4,761 s each on 4 vCPUs (AMD EPYC, Intel Xeon).", "r²SCAN relaxation of the glass in our DFT code, 6 runs (125 atoms): 98 to 219 s each on 16 vCPUs (AMD EPYC).", "levels of the glass in our DFT code, once with HSE06 and twice with dielectric-dependent PBE0, 6 runs (125 atoms): 138 to 210 s each on 16 vCPUs (AMD EPYC)."]}